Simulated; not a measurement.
{"formula": "Cs2PtC2", "space_group": "P-3m1", "property": "infrared spectrum", "method": {"name": "r²SCAN, from the harmonic vibrations at Γ and the Born charges", "program": "dft", "known_error": "In our tests of r²SCAN on 200 measured infrared and Raman lines of 41 crystals, half of the frequencies were within 1.6% and nine in ten within 7%, soft ones worst, but no intensity was compared with a measurement."}, "notes": ["By symmetry, the optical modes are 2A1g + 2Eg, seen in Raman spectra alone; and 2A2u + 2Eu, seen in infrared spectra alone.", "Only a few kinds of bond are examined in naming a mode's motion, so it may also stretch others.", "The lines are at their harmonic, transverse frequencies. Stability away from Γ wasn't calculated. Intensities are areas, averaged over directions and for a mole of the formula as it's written. A relative one has the largest as 100, and is null where symmetry forbids the line. Brackets give the direction of the field that is absorbed. Only the main shares of the kinetic energy are given.", "The values leave out spin–orbit coupling.", "The remaining notes are on the crystal's structure and ground state.", "In an intermetallic compound, boride, carbide or silicide of a transition metal, the gap in r²SCAN can be too wide as well as too narrow.", "With spin–orbit coupling a gap in r²SCAN is usually too narrow, so it needn't be nearer the real one than the gap without."], "caution": "Some of these results are doubtful; see the notes after them.", "structure": {"cell": {"a": 5.69, "c": 5.216}, "sites": [["Cs", "2d", "1/3", "2/3", 0.2757], ["Pt", "1a", 0, 0, 0], ["C", "2c", 0, 0, 0.3786]], "relaxed_in": "r²SCAN", "starting_structure": "a measured one from the Crystallography Open Database"}, "values": {"infrared_active_lines": 4, "strongest_line_cm-1": 547, "its_intensity_km_per_mol": 143, "total_intensity_km_per_mol": 394, "highest_polar_longitudinal_frequency_cm-1": 551, "lines": [{"frequency_cm-1": 27, "symmetry": "A2u (∥ c)", "relative_intensity": 22, "raman_active": false, "kinetic_energy": "Pt 49%, Cs 45%"}, {"frequency_cm-1": 50, "symmetry": "A1g", "relative_intensity": null, "raman_active": true, "kinetic_energy": "Cs 100%"}, {"frequency_cm-1": 71, "symmetry": "Eg", "relative_intensity": null, "raman_active": true, "kinetic_energy": "Cs 100%"}, {"frequency_cm-1": 77, "symmetry": "Eu (⊥ c)", "relative_intensity": 73, "raman_active": false, "kinetic_energy": "Pt 53%, Cs 45%"}, {"frequency_cm-1": 337, "symmetry": "Eu (⊥ c)", "relative_intensity": 81, "raman_active": false, "kinetic_energy": "C 93%", "motion": "shifts C₂ groups"}, {"frequency_cm-1": 409, "symmetry": "Eg", "relative_intensity": null, "raman_active": true, "kinetic_energy": "C 100%", "motion": "turns C₂ groups"}, {"frequency_cm-1": 547, "symmetry": "A2u (∥ c)", "relative_intensity": 100, "raman_active": false, "kinetic_energy": "C 89%", "motion": "shifts C₂ groups"}, {"frequency_cm-1": 1841, "symmetry": "A1g", "relative_intensity": null, "raman_active": true, "kinetic_energy": "C 100%", "motion": "stretches C–C"}]}, "measured": ["The measured highest Raman-active phonon that isn't an LO mode is 1835 cm⁻¹, by Raman spectroscopy (quoted by Krüger, thesis, 2023).", "A measured frequency includes anharmonicity, which a harmonic one leaves out, and a mode that the measurement doesn't see can lie higher."], "ground_state": {"method": "r²SCAN", "program": "dft", "energy_above_hull_meV_per_atom": 0, "magnetic_order": "none"}, "notes_on_the_results": {"notes": ["The second strongest line, at 337 cm⁻¹, is 81% as strong as the strongest, so a small error could make them change places.", "The Born charges, as means over directions and each element's atoms, are 1.26 for Cs, −2.14 for Pt and −0.18 for C. A line's dipole needn't follow from the mean Born charges, since their principal values run from −3.54 to −1.44 for Pt and from −0.66 to 0.77 for C."]}, "run_times": {"this_property": ["r²SCAN DFPT Γ-point phonons, permittivity and Born charges with their ground state (5 atoms, 180 k-points, 9×9×9 k-mesh for the density and further k-points of its own for the field's response): 30 s on 16 vCPUs (AMD EPYC).", "r²SCAN DFPT Γ-point phonons with their ground state (5 atoms, 750 k-points): 24 s on 16 vCPUs (AMD EPYC).", "Together these used 14 vCPU-minutes."]}}